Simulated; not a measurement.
{"formula": "YSb", "space_group": "Fm-3m", "property": "relaxed structure and ground state", "method": {"name": "BLYP", "program": "dft", "in_general": "The crystal is relaxed with density functional theory in a plane-wave PAW code, using BLYP, a GGA functional, with spin. DFT starts from a learned potential's guess (PET-MAD or PET-OMat) where that lies near the starting structure, and from the starting structure too where the guess goes far. A few collinear magnetic orders are tried wherever a moment survives, and the relaxation keeps the starting symmetry unless such an order lowers it. All this is at 0 K, for perfectly ordered crystals, without zero-point energy, spin–orbit coupling, a Hubbard U or long-range dispersion forces."}, "values": {"volume_Å3_per_atom": 31.4, "density_g_per_cm3": 5.57, "formation_energy_eV_per_atom": -1.2, "band_gap_eV": 0.0, "magnetic_order": "none"}, "structure": {"cell": {"a": 6.309}, "sites": [["Y", "4a", 0, 0, 0], ["Sb", "4b", 0.5, 0.5, 0.5]], "relaxed_in": "BLYP", "starting_structure": "a measured one from the Crystallography Open Database", "before_relaxation": {"space_group": "Fm-3m", "cell": {"a": 6.164}, "sites": [["Y", "4a", 0, 0, 0], ["Sb", "4b", 0.5, 0.5, 0.5]]}}, "measured": ["Measured at an unlisted temperature: a = 6.164 Å (Schmidt and McMasters, Journal of the Less-Common Metals 21, 415, 1970; COD 1539216). The relaxed volume is 7.2% larger."], "notes_on_the_results": {"notes": ["Relaxed YSb: space group Fm-3m, 2 atoms in the primitive cell, 31.40 Å³ per atom, 5.57 g/cm³", "Neighbours: Y has 6 Sb at 3.15 Å [octahedron]. Sb has 6 Y at 3.15 Å [octahedron].", "Formation energy: −1.200 eV per atom, from hcp Y (space group P6_3/mmc) and rhombohedral Sb (space group R-3m).", "Magnetism: no moments. No lower state came from starting with parallel spins.", "Band gap (BLYP): none, so it is a metal. Its electrons could fill whole bands, but these overlap the next by at least 0.77 eV. The density of states at the Fermi level, averaged over about 0.1 eV, is 0.12 per eV per atom."]}, "run_times": {"this_calculation": ["BLYP single point, 4 runs (2 atoms): from 1 s (6×6×6 k-mesh, spin-polarised) to 2 s (1,024 k-points, spin-polarised, light settings) on 4 vCPUs, summing to 6 s.", "BLYP relaxation, 2 runs (2 atoms): 9 s (12×12×12 k-mesh, 5 steps) and 10 s (15×15×15 k-mesh, 4 steps) on 4 vCPUs (Intel Xeon).", "BLYP single point with band energies (2 atoms, 9×9×9 k-mesh, bands at 132 k-points): 2 s on 4 vCPUs (AMD EPYC).", "Together these used 1.8 vCPU-minutes."]}}